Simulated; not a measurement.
{"formula": "TlCuThSe3", "space_group": "Cmcm", "property": "point defect", "of": {"defect": "Tl vacancy"}, "method": {"name": "HSE06 supercell at one k-point, with the atoms held where r²SCAN+rVV10 left them after a search in PBEsol, and corrected for its size", "program": "VASP 6.6.1, with our DFT code for the band gap and the permittivities, and pydefect 0.10.1 for the correction"}, "notes": ["Charges from +1 to −1 were calculated, in a supercell of 48 atoms whose images lie 9.5 Å apart. There, at one mean-value k-point, away from Γ, VASP relaxed five defect structures with PBEsol, and then, with r²SCAN+rVV10, the best at each charge that the defect held. A relaxation stops, often at its first step in the second functional, once it is predicted to gain under 4 meV more in the first or 8 meV in the second, and that gain is counted. One that runs out of steps may have up to 50 meV left. The size correction (after Kumagai and Oba) uses a static permittivity of 15 to 21 by axis.", "A shallow level's depth isn't the hybrid's own, since the model takes its mass and permittivity from the study in r²SCAN.", "The remaining notes are on the crystal's structure and ground state.", "r²SCAN+rVV10 puts Cu's and Ag's filled d levels too high, so such a compound's gap is typically 0.6 to 1.1 eV too narrow, and can close."], "caution": "Some of these results are doubtful; see the notes after them.", "structure": {"cell": {"a": 4.173, "b": 14.232, "c": 10.887}, "sites": [["Tl", "4c", 0, 0.2518, 0.25], ["Cu", "4c", 0, 0.5343, 0.25], ["Th", "4a", 0, 0, 0], ["Se", "4c", 0, 0.9328, 0.25], ["Se", "8f", 0, 0.367, 0.5664]], "relaxed_in": "r²SCAN+rVV10", "starting_structure": "a measured one from the Crystallography Open Database"}, "values": {"host_band_gap_eV": 2.26, "stable_charges": [0, -1], "transition_levels": [{"charges": "0/-1", "above_valence_band_eV": 0.03, "below_conduction_band_eV": 2.23, "kind": "shallow acceptor"}]}, "ground_state": {"method": "r²SCAN+rVV10", "program": "our DFT code", "energy_above_hull_meV_per_atom": 0, "magnetic_order": "none"}, "notes_on_the_results": {"notes": ["VASP then ran HSE06 on two of the defect's structures and on the perfect cell, with the atoms held. Those are the states that were stable in r²SCAN or might become so, and the hybrid hasn't tested any other charge. The valence-band top is the perfect cell's highest level, moved by r²SCAN's step from its k-point to the true top, and the gap of 2.3 eV is HSE06's by our DFT code. These values leave out spin–orbit coupling, which narrows the ground state's gap by 0.02 eV.", "As the Fermi level rises through the gap, the defect's charge goes from 0 to −1. (0/−1) is shallow: no deeper state of its hole was found, and a hydrogen-like model with a calculated band mass of 0.71 free-electron masses binds it by roughly 0.028 eV. No positive state was found to be stable in the gap.", "Counting from the valence-band top, the study from r²SCAN+rVV10's energies, in the same gap, has (0/−1) shallow, about 0.028 eV from the valence-band top by a hydrogen-like model.", "At a charge of −1, its 8 nearest Se (at first 3.32 to 3.82 Å away) move by under 0.05 Å on average, and its 3 nearest Cu (at first 3.73 to 4.02 Å away) move by under 0.05 Å on average.", "In HSE06 some of the charge is in a band at a charge of 0, so that state is left out.", "Much of the conduction-band bottom lies on Th, whose 5f levels r²SCAN+rVV10 misplaces, so the defect's levels are less sure than usual.", "These further numbers aren't settled. A state at a charge of 0 isn't counted, since some of the charge is in a band. If it is counted, then by HSE06's own states, at 0 and −1, (0/−1) lies 0.17 eV above the valence-band top. The energy of so spread a hole depends on the cell. At its one k-point, the perfect crystal's highest filled level lies 0.03 eV below the valence-band top, and the hole gains up to 0.10 eV by exchange with itself."], "on_the_method": {"known_error": "This sort of defect wasn't checked systematically, but donors' levels deeper than 0.1 eV were 0.3 eV from measured ones on average, and anion vacancies' 0.5 eV."}}, "run_times": {"this_property": ["Our DFT code, r²SCAN single point, 2 runs (12 atoms): 15 s (48 k-points) and 26 s (144 k-points) on 4 vCPUs (AMD EPYC).", "Our DFT code, r²SCAN single point with band energies (12 atoms, 48 k-points, bands at 52 k-points): 11 s on 16 vCPUs (AMD EPYC).", "Our DFT code, r²SCAN single point with band energies (12 atoms, 48 k-points, bands at 16 k-points): 23 s on 4 vCPUs (AMD EPYC).", "Our DFT code, HSE06 single point with band energies (12 atoms, 48 k-points, bands at 2 k-points): 3.6 min on 16 vCPUs (Intel Xeon).", "Our DFT code, r²SCAN single point with band energies (12 atoms, 81 k-points, bands at 4 k-points): 17 s on 4 vCPUs (Intel Xeon).", "Our DFT code, r²SCAN DFPT Γ-point phonons, permittivity and Born charges with their ground state (12 atoms, 81 k-points, further k-points of its own for the field's response): 50 s on 16 vCPUs (AMD EPYC).", "pydefect, finite-size charge corrections, 7 runs: 1 to 3 s each on 4 vCPUs, summing to 12 s.", "Its runs, timed or not, include those on the perfect crystal, and the semilocal search for the defect's structures."]}}